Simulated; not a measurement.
{"formula": "CuC6N2H4SCl", "space_group": "Ima2", "property": "lattice thermal conductivity", "of": {"temperature_K": 600}, "method": {"name": "the phonons' Boltzmann equation by relaxation times, with three-phonon and isotope scattering, and wave-like tunnelling between branches, on forces from r²SCAN+rVV10", "program": "The DFT code and phono3py 4.13, with our own scripts for the force constants", "known_error": "In our tests near 300 K, some in PBEsol, crystals that were too anharmonic for this method or had imaginary modes came out at 0.3 to 4 times the measured value."}, "notes": ["Hydrogen's zero-point motion is large, and its effect on the force constants is left out. An element's sites are numbered in the order in which the structure lists them.", "Wavevectors q are in the reciprocal axes of the conventional cell.", "The remaining notes are on the crystal's structure and ground state.", "r²SCAN binds monovalent Cu in halides too weakly against divalent Cu and the metal, by 0.3 to 0.5 eV for each Cu atom in our tests against measurement. So it makes the real CuCl, CuBr and CuI unstable, and halides with less Cu too stable.", "r²SCAN+rVV10 puts Cu's and Ag's filled d levels too high, so such a compound's gap is typically 0.6 to 1.1 eV too narrow, and can close."], "caution": "Some of these results are doubtful; see the notes after them.", "structure": {"cell": {"a": 12.108, "b": 3.728, "c": 15.456}, "sites": [["Cu", "4a", 0, 0, 0], ["C", "8c", 0.1323, 0.2376, 0.3085], ["C", "8c", 0.191, 0.1227, 0.8794], ["C", "8c", 0.1914, 0.0973, 0.2408], ["N", "8c", 0.1474, 0.5238, 0.4518], ["H", "8c", 0.043, 0.2559, 0.8082], ["H", "8c", 0.1472, -0.0135, 0.186], ["S", "4b", 0.25, 0.6522, 0.5137], ["Cl", "4a", 0, 0, 0.5948]], "relaxed_in": "r²SCAN+rVV10", "starting_structure": "a measured one from the Crystallography Open Database"}, "values": {"conductivity_W_per_m_K": null}, "ground_state": {"method": "r²SCAN+rVV10", "program": "dft", "energy_above_hull_meV_per_atom": 294, "magnetic_order": "none"}, "notes_on_the_results": {"notes": ["The conductivity isn't settled, since the fitted force constants give imaginary phonons, among them one of 18i cm⁻¹ at the zone-boundary point q = (0, 0, 1) (in the Brillouin zone of Ima2), moving the atoms mostly along b, with 34% of its kinetic energy on Cu, 28% on C (19% on C1), 21% on Cl and 10% on N, so the crystal may be unstable at 0 K in this method, though the error from the fit or the k-points can be as large in a soft mode.", "With the imaginary modes simply left out, phono3py gives 0.99 W/(m K) at 600 K, as a mean over directions, with principal values from 0.61 to 1.6. That is by relaxation times and tunnelling, and without four-phonon scattering. It may be far off, and counts as no value. In our test in DFT, five real crystals with modes of up to 110i cm⁻¹ came out at 0.3 to 1.9 times their measured conductivities.", "Its harmonic spectrum, by frozen waves, leaves it unsettled whether any mode is imaginary. The lowest came out at 17i cm⁻¹ at the zone-boundary point q = (0, 0, 1).", "The remaining notes are on the crystal's structure and ground state.", "Its volume ends 6% smaller than in the measured structure from which it began. The calculation leaves out thermal and zero-point expansion."]}, "run_times": {"this_property": ["Drawing of randomly displaced supercells: 3 s on 4 vCPUs (Intel Xeon).", "r²SCAN+rVV10 single point, 74 runs: from 7 s (120 atoms, 5 k-points) to 2.0 min (150 atoms, 18 k-points) on 16 vCPUs, summing to 30 min.", "r²SCAN DFPT permittivity and Born charges with their ground state (30 atoms, 81 k-points, further k-points of its own for the field's response): 29 s on 16 vCPUs (AMD EPYC).", "phono3py, harmonic phonons, after a fit of force constants to given forces (30 atoms, 198 q-points): 2.7 min on 16 vCPUs (AMD EPYC).", "phono3py, phonon Boltzmann transport by relaxation times with three-phonon scattering, after a fit of force constants to given forces (30 atoms, 198 q-points): 3.9 min on 16 vCPUs (AMD EPYC).", "Together these used 9.8 vCPU-hours."]}}